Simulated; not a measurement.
{"formula": "Sr2PtH6", "space_group": "Cmce", "property": "phonon spectrum", "method": {"name": "harmonic phonons by finite displacements in r²SCAN", "program": "The DFT code for the forces and phonopy 4.13 for the interpolation, with our own scripts for the force constants and sums", "known_error": "In our tests of r²SCAN on insulators without moments, the highest optical frequency at Γ, without any longitudinal shift, was typically 1.3% from the measured one (91 crystals) and the entropy at 298 K 1.2% (62), with nine in ten within about 6 and 4%, but one soft polar mode was 30% too low."}, "notes": ["The force constants are from frozen waves at 6 distinct wavevectors, on a superlattice that is at least 11 Å across.", "The LO–TO splitting is from Born charges and ε∞ found by perturbation theory with r²SCAN.", "The sums over the modes are given whether or not the crystal survives to each temperature, and leave out anharmonicity and thermal expansion.", "An instability between the calculated wavevectors could be missed, as could a weak one to a uniform strain.", "The Debye temperature is that of a Debye spectrum with the same mean frequency, and can lie far from the usual one, which rests on the sound waves.", "The dispersion's lines are in the reciprocal axes of the conventional cell, and run from Γ up to the wave that doubles the primitive cell. A point with * is interpolated, which is least sure for the lowest branches, and can make a real mode imaginary. At ζ = 0 the longitudinal modes have their shift for that direction.", "Wavevectors q are in the reciprocal axes of the conventional cell.", "The values leave out spin–orbit coupling.", "The remaining notes are on the crystal's structure and ground state.", "The gap in r²SCAN is typically 20 to 30% too narrow, by our tests."], "values": {"has_imaginary_modes": false, "highest_frequency_cm-1": 2056, "optical_frequencies_at_gamma_cm-1": [55, 58, 72, 86, 86, 94, 102, 108, 108, 119, 122, 125, 151, 154, 166, 386, 394, 430, 480, 481, 625, 798, 798, 804, 805, 826, 829, 834, 834, 837, 837, 860, 861, 863, 865, 867, 867, 872, 937, 951, 951, 1002, 1019, 1427, 1427, 1653, 1706, 1745, 1748, 2054, 2056], "frequencies_at_zone_boundary_cm-1": {"q = (0, 0, 1/2)": [48, 48, 63, 63, 69, 69, 85, 85, 103, 103, 115, 115, 121, 121, 132, 132, 153, 153, 416, 416, 464, 464, 534, 534, 799, 799, 833, 833, 833, 833, 850, 850, 861, 861, 861, 861, 867, 867, 890, 890, 899, 899, 974, 974, 983, 983, 1484, 1484, 1707, 1707, 1745, 1745, 2055, 2055], "q = (1/2, 1/2, 0)": [49, 49, 61, 61, 68, 68, 92, 92, 100, 100, 107, 107, 132, 132, 133, 133, 147, 147, 416, 416, 466, 466, 534, 534, 798, 798, 834, 834, 834, 834, 850, 850, 861, 861, 866, 866, 868, 868, 890, 890, 908, 908, 962, 962, 984, 984, 1484, 1484, 1707, 1707, 1753, 1753, 2054, 2054], "q = (1, 0, 1/2)": [50, 50, 61, 61, 66, 66, 96, 96, 101, 101, 104, 104, 134, 134, 138, 138, 139, 139, 416, 416, 467, 467, 533, 533, 798, 798, 834, 834, 835, 835, 851, 851, 860, 860, 866, 866, 872, 872, 888, 888, 925, 925, 944, 944, 985, 985, 1484, 1484, 1706, 1706, 1761, 1761, 2054, 2054], "q = (1, 0, 0)": [53, 53, 55, 58, 59, 59, 67, 72, 102, 112, 112, 115, 119, 122, 125, 151, 154, 156, 387, 394, 429, 477, 478, 625, 798, 798, 807, 808, 825, 829, 834, 835, 836, 836, 859, 860, 861, 864, 866, 869, 879, 951, 951, 1002, 1018, 1097, 1427, 1427, 1653, 1706, 1748, 1790, 2054, 2056], "q = (1/2, 1/2, 1/2)": [53, 53, 60, 60, 70, 70, 91, 91, 91, 91, 96, 96, 111, 111, 152, 152, 169, 169, 396, 396, 484, 484, 534, 534, 826, 826, 834, 834, 842, 842, 854, 854, 861, 861, 886, 886, 886, 886, 890, 890, 895, 895, 943, 943, 952, 952, 1431, 1431, 1682, 1682, 1750, 1750, 2054, 2054]}, "dispersion_cm-1": {"(ζ, 0, 0)": {"ζ = 0": [0, 0, 0, 55, 57, 72, 86, 86, 102, 108, 108, 119, 122, 124, 125, 151, 154, 166, 386, 394, 430, 480, 481, 625, 798, 798, 804, 805, 826, 829, 834, 834, 837, 837, 860, 861, 863, 865, 867, 867, 879, 951, 951, 1002, 1019, 1096, 1427, 1427, 1653, 1706, 1748, 1784, 2054, 2056], "ζ = 1/2*": [29, 29, 45, 56, 56, 72, 77, 77, 102, 111, 111, 119, 121, 123, 123, 152, 152, 161, 390, 391, 429, 479, 479, 625, 798, 798, 806, 806, 827, 827, 834, 834, 836, 836, 860, 860, 862, 865, 865, 869, 879, 952, 952, 1005, 1015, 1096, 1427, 1427, 1653, 1706, 1748, 1787, 2054, 2056], "ζ = 1": [53, 53, 55, 58, 59, 59, 67, 72, 102, 112, 112, 115, 119, 122, 125, 151, 154, 156, 387, 394, 429, 477, 478, 625, 798, 798, 807, 808, 825, 829, 834, 835, 836, 836, 859, 860, 861, 864, 866, 869, 879, 951, 951, 1002, 1018, 1097, 1427, 1427, 1653, 1706, 1748, 1790, 2054, 2056]}, "(0, ζ, 0)": {"ζ = 0": [0, 0, 0, 55, 59, 72, 86, 94, 101, 102, 108, 108, 119, 122, 125, 151, 154, 166, 386, 394, 430, 480, 481, 625, 798, 798, 804, 821, 826, 834, 834, 835, 837, 860, 861, 863, 865, 867, 867, 872, 877, 937, 951, 951, 1002, 1019, 1427, 1473, 1653, 1706, 1745, 1748, 2054, 2056], "ζ = 1/2*": [45, 54, 61, 63, 63, 70, 85, 96, 101, 103, 103, 114, 122, 132, 134, 138, 141, 151, 415, 416, 462, 470, 533, 534, 798, 799, 834, 834, 834, 835, 850, 850, 860, 862, 865, 866, 868, 870, 889, 890, 907, 916, 951, 965, 982, 987, 1483, 1484, 1706, 1707, 1750, 1756, 2053, 2055], "ζ = 1": [53, 53, 55, 58, 59, 59, 67, 72, 102, 112, 112, 115, 119, 122, 125, 151, 154, 156, 387, 394, 429, 477, 478, 625, 798, 798, 807, 808, 825, 829, 834, 835, 836, 836, 859, 860, 861, 864, 866, 869, 879, 951, 951, 1002, 1018, 1097, 1427, 1427, 1653, 1706, 1748, 1790, 2054, 2056]}, "(0, 0, ζ)": {"ζ = 0": [0, 0, 0, 57, 57, 72, 86, 94, 101, 102, 108, 108, 119, 122, 125, 151, 154, 166, 386, 394, 430, 480, 481, 625, 798, 798, 805, 821, 829, 834, 834, 834, 837, 859, 861, 863, 863, 865, 867, 872, 880, 937, 951, 951, 1002, 1019, 1427, 1473, 1653, 1706, 1745, 1748, 2054, 2056], "ζ = 1/4*": [32, 35, 48, 59, 61, 72, 90, 90, 94, 104, 115, 115, 118, 119, 123, 146, 154, 159, 400, 403, 462, 473, 475, 599, 797, 803, 826, 833, 833, 833, 836, 841, 842, 859, 861, 862, 865, 866, 869, 881, 907, 917, 936, 965, 997, 1011, 1449, 1485, 1674, 1712, 1744, 1746, 2054, 2055], "ζ = 1/2": [48, 48, 63, 63, 69, 69, 85, 85, 103, 103, 115, 115, 121, 121, 132, 132, 153, 153, 416, 416, 464, 464, 534, 534, 799, 799, 833, 833, 833, 833, 850, 850, 861, 861, 861, 861, 867, 867, 890, 890, 899, 899, 974, 974, 983, 983, 1484, 1484, 1707, 1707, 1745, 1745, 2055, 2055]}}, "density_of_states": {"bin_width_cm-1": 200, "percent_of_modes": [33, 1, 9, 1, 39, 1, 0, 4, 7, 0, 4]}, "mean_frequency_cm-1": 700, "mean_frequency_by_element_cm-1": {"Sr": 118, "Pt": 79, "H": 998}, "debye_temperature_of_the_mean_frequency_K": 1343, "widest_gap_cm-1": 330, "branch_groups": [{"branches": 18, "range_cm-1": [0, 171], "kinetic_energy_percent": {"Sr": 66, "Pt": 33}}, {"branches": 2, "range_cm-1": [386, 417], "kinetic_energy_percent": {"H": 100}}, {"branches": 4, "range_cm-1": [429, 625], "kinetic_energy_percent": {"H": 100}}, {"branches": 22, "range_cm-1": [796, 1097], "kinetic_energy_percent": {"H": 100}}, {"branches": 2, "range_cm-1": [1427, 1490], "kinetic_energy_percent": {"H": 99}}, {"branches": 2, "range_cm-1": [1653, 1714], "kinetic_energy_percent": {"H": 100}}, {"branches": 2, "range_cm-1": [1744, 1790], "kinetic_energy_percent": {"H": 99}}, {"branches": 2, "range_cm-1": [2049, 2056], "kinetic_energy_percent": {"H": 100}}], "zero_point_energy_meV_per_atom": 130.2, "vibrational_free_energy_meV_per_atom": {"50 K": 130, "100 K": 127, "200 K": 117, "298 K": 102, "600 K": 30, "1000 K": -110}, "vibrational_entropy_J_per_K_mol_atoms": {"50 K": 2.7, "100 K": 6.8, "200 K": 12.6, "298 K": 17.1, "600 K": 28.2, "1000 K": 38.8}, "isochoric_heat_capacity_J_per_K_mol_atoms": {"50 K": 4.6, "100 K": 7.2, "200 K": 9.9, "298 K": 12.8, "600 K": 18.9, "1000 K": 22.1}, "isochoric_specific_heat_at_298_K_J_per_g_K": 0.306, "mean_on_site_force_constant_N_per_m": {"Sr": 85, "Pt": 299, "H": 71}, "rms_displacement_along_one_axis_at_298_K_Å": {"Sr": 0.096, "Pt": 0.106, "H": 0.169}, "rms_displacement_along_one_axis_at_0_K_Å": {"Sr": 0.043, "Pt": 0.038, "H": 0.144}, "rms_displacement_by_axis_at_298_K_Å": {"Sr": {"a": 0.098, "b": 0.094, "c": 0.094}, "Pt": {"a": 0.096, "b": 0.111, "c": 0.111}, "H": {"a": 0.157, "b": 0.175, "c": 0.175}}}, "structure": {"cell": {"a": 13.767, "b": 5.621, "c": 5.621}, "sites": [["Sr", "8d", 0.3544, 0, 0], ["Pt", "4a", 0, 0, 0], ["H", "8d", 0.1199, 0, 0], ["H", "8e", 0.25, 0.2494, 0.25], ["H", "8f", 0, 0.2119, 0.7878]], "relaxed_in": "r²SCAN", "starting_structure": "a calculated one from the Materials Project"}, "ground_state": {"method": "r²SCAN", "program": "dft", "energy_above_hull_meV_per_atom": 0, "magnetic_order": "none"}, "notes_on_the_results": {"notes": ["The optical frequencies at Γ are without the shift of the longitudinal modes, which takes none above the highest.", "The zone's boundary is listed only where a wave doubles the cell. The softest mode there has 88% of its kinetic energy on Pt and 11% on Sr, and moves the atoms mostly along b. Pt moves furthest."]}, "run_times": {"this_property": ["r²SCAN single point, 76 runs: from 10 s (18 atoms, 128 k-points) to 55 s (36 atoms, 64 k-points) on 16 vCPUs (Intel Xeon), summing to 26 min.", "r²SCAN DFPT permittivity and Born charges with their ground state (18 atoms, 72 k-points, 576-point k-mesh for the density and further k-points of its own for the field's response): 6.1 min on 16 vCPUs (Intel Xeon).", "phonopy, phonon spectrum and thermal properties from given force constants (18 atoms): 4 s on 4 vCPUs (AMD EPYC).", "phonopy, phonon density of states from given force constants (18 atoms): 3 s on 4 vCPUs (AMD EPYC).", "phonopy, phonon dispersion from given force constants (18 atoms): 1 s on 4 vCPUs (AMD EPYC).", "Together these used 8.6 vCPU-hours."]}}